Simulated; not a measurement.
{"formula": "Sr2YGeS5", "space_group": "Cmc2_1", "property": "electric field gradients and quadrupole couplings", "method": {"name": "r²SCAN", "program": "dft", "known_error": "In our tests on 74 crystals, 83 quadrupole couplings of various elements lay typically 10% from the measured ones, and within 25% four times in five, though small ones can be far off."}, "notes": ["The gradients are for atoms at rest. Vzz is the tensor's principal value of largest size. A coupling is the size of eQVzz/h, for the isotope's tabulated quadrupole moment Q (Stone, IAEA, INDC(NDS)-0833, 2021). A site's number counts its element's sites in the structure's order."], "caution": "Some of these results are doubtful; see the notes after them.", "structure": {"cell": {"a": 4.203, "b": 17.405, "c": 12.071}, "sites": [["Sr", "4a", 0, 0.1168, 0], ["Sr", "4a", 0, 0.1241, 0.3548], ["Y", "4a", 0, 0.2054, 0.656], ["Ge", "4a", 0, 0.4471, 0.2445], ["S", "4a", 0, 0.0409, 0.6646], ["S", "4a", 0, 0.2962, 0.0107], ["S", "4a", 0, 0.3189, 0.3111], ["S", "4a", 0, 0.3552, 0.6756], ["S", "4a", 0, 0.4983, 0.9128]], "relaxed_in": "r²SCAN", "starting_structure": "a calculated one from the Alexandria database"}, "values": {"sites": {"Sr1": {"Vzz_1e21_V_per_m2": 2.95, "asymmetry": 0.17, "isotope": "87Sr", "quadrupole_coupling_size_MHz": 21.8, "highest_NQR_line_MHz": 3.62}, "Sr2": {"Vzz_1e21_V_per_m2": -4.55, "asymmetry": 0.54, "isotope": "87Sr", "quadrupole_coupling_size_MHz": 33.6, "highest_NQR_line_MHz": 5.46}, "Y": {"Vzz_1e21_V_per_m2": 4.02, "asymmetry": 0.49}, "Ge": {"Vzz_1e21_V_per_m2": -9.04, "asymmetry": 0.76, "isotope": "73Ge", "quadrupole_coupling_size_MHz": 42.8, "highest_NQR_line_MHz": 6.79}, "S1": {"Vzz_1e21_V_per_m2": 16.0, "asymmetry": 0.15, "Vzz_axis": "along a", "isotope": "33S", "quadrupole_coupling_size_MHz": 26.9, "highest_NQR_line_MHz": 13.5}, "S2": {"Vzz_1e21_V_per_m2": 2.22, "asymmetry": 0.5, "Vzz_axis": "along a", "isotope": "33S", "quadrupole_coupling_size_MHz": 3.73, "highest_NQR_line_MHz": 1.94}, "S3": {"Vzz_1e21_V_per_m2": 9.03, "asymmetry": 0.32, "Vzz_axis": "towards a neighbouring Ge", "isotope": "33S", "quadrupole_coupling_size_MHz": 15.2, "highest_NQR_line_MHz": 7.71}, "S4": {"Vzz_1e21_V_per_m2": -1.78, "asymmetry": 0.25, "Vzz_axis": "towards a neighbouring Y", "isotope": "33S", "quadrupole_coupling_size_MHz": 2.99, "highest_NQR_line_MHz": 1.51}, "S5": {"Vzz_1e21_V_per_m2": 12.6, "asymmetry": 0.12, "Vzz_axis": "towards a neighbouring Ge", "isotope": "33S", "quadrupole_coupling_size_MHz": 21.2, "highest_NQR_line_MHz": 10.6}}}, "ground_state": {"method": "r²SCAN", "program": "dft", "energy_above_hull_meV_per_atom": 64, "magnetic_order": "none"}, "notes_on_the_results": {"notes": ["By Löwdin's projections, S1's p orbital along the axis of Vzz holds 1.23 electrons, and the two across it 1.66 each on average; S3's p orbital along the axis of Vzz holds 1.40 electrons, and the two across it 1.66 each on average; S5's p orbital along the axis of Vzz holds 1.32 electrons, and the two across it 1.68 each on average. These counts move charge from anions to cations, so they compare only between sites with like neighbours, and to about 0.03 electron. In our tests such counts followed large changes of a gradient, but not always those of about 10%.", "At Sr1, Sr2, Y and Ge, a coarser mesh of k-points may change the gradient by up to a quarter, or by 0.04 × 10²¹ V/m² where it is small."]}, "run_times": {"this_property": ["r²SCAN single point with electric field gradients, 2 runs (18 atoms): 21 s (192 k-points) and 35 s (450 k-points) on 16 vCPUs (AMD EPYC).", "r²SCAN single point (18 atoms, 192 k-points): 29 s on 16 vCPUs (AMD EPYC).", "Together these used 23 vCPU-minutes."]}}